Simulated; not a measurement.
{"formula": "LiInMo2O8", "space_group": "P2_1/c", "property": "relaxed structure and formation energy", "method": {"name": "r²SCAN", "program": "dft", "known_error": "On oxides and halides in our tests, it missed measured formation enthalpies by 0.07 eV per atom and volumes by 1% on average. Its competing phases and elements may have used any of our builds. Put on one zero, their energies agreed within 0.13 meV per atom in nine of ten, but about one magnetic run in fifty ended in another state."}, "notes": ["A learned potential took the relaxation's first steps, and DFT finished it. No distortion of lower symmetry was looked for, except any that an order of spins or orbitals brings, so the crystal may be unstable against one.", "The hull is built from a list of measured and predicted phases of these elements, in the same method. Most of those were relaxed by a learned potential and then loosely by DFT, which in a few left the potential's cell as it was.", "In our tests the cohesive energies of 22 transition metals missed by 0.4 eV per atom on average, and a compound carries its elements' errors in proportion.", "A label such as Mo1 counts that element's sites, in the structure's order.", "The formation energy is relative to bcc Li, tetragonal In, bcc Mo and O₂ molecules.", "A real form can lie above another if it is made at high pressure or temperature. DFT can also misrank two forms, as r²SCAN puts rutile above anatase, and hcp Co above bcc.", "In a wide-gap oxide of Ti, V, Nb, Ta, Mo or W, the gap in r²SCAN is typically 0 to 15% below the measured edge of absorption, by our tests."], "structure": {"cell": {"a": 7.155, "b": 8.007, "c": 12.856, "beta": 104.3}, "sites": [["Li", "4e", 0.036, 0.1514, 0.3578], ["In", "4e", 0.3796, 0.1602, 0.0318], ["Mo", "4e", 0.096, 0.7141, 0.4246], ["Mo", "4e", 0.483, 0.5885, 0.172], ["O", "4e", 0.0096, 0.1427, 0.2019], ["O", "4e", 0.0762, 0.1865, 0.9943], ["O", "4e", 0.1311, 0.5753, 0.9118], ["O", "4e", 0.254, 0.6745, 0.145], ["O", "4e", 0.3265, 0.5958, 0.4696], ["O", "4e", 0.3591, 0.2202, 0.3807], ["O", "4e", 0.4245, 0.0606, 0.1884], ["O", "4e", 0.4624, 0.1101, 0.6104]], "relaxed_in": "r²SCAN", "before_relaxation": {"source": "a measured one from the Crystallography Open Database", "space_group": "P2_1/c", "cell": {"a": 7.137, "b": 7.952, "c": 12.843, "beta": 104.11}, "sites": [["Li", "4e", 0.0395, 0.1559, 0.3582], ["In", "4e", 0.38, 0.1604, 0.0318], ["Mo", "4e", 0.0951, 0.7102, 0.4239], ["Mo", "4e", 0.4831, 0.5887, 0.1731], ["O", "4e", 0.0094, 0.137, 0.2013], ["O", "4e", 0.0761, 0.1837, 0.9941], ["O", "4e", 0.1299, 0.5792, 0.91], ["O", "4e", 0.2568, 0.6784, 0.1476], ["O", "4e", 0.3274, 0.5944, 0.4692], ["O", "4e", 0.3583, 0.2201, 0.3809], ["O", "4e", 0.4224, 0.0604, 0.1882], ["O", "4e", 0.4587, 0.1095, 0.6111]]}}, "values": {"formation_energy_eV_per_atom": -2.119, "energy_above_hull_meV_per_atom": 11, "cohesive_energy_eV_per_atom": 5.28, "band_gap_eV": 4.23, "gap_is_direct": false, "least_direct_gap_eV": 4.28, "density_g_per_cm3": 4.11, "volume_Å3_per_atom": 14.87, "magnetic_order": "none", "dimensions_of_bonding": 3, "is_polar": false, "nearest_neighbours_Å": {"Mo–O": 1.71, "Li–O": 1.97, "In–O": 2.11}, "neighbours": {"Li": "5 O at 1.97 to 2.32 Å [distorted LiO₅ square pyramid]", "In": "6 O at 2.11 to 2.20 Å [InO₆ octahedron, angles 82 to 100°]", "Mo1 and Mo2": "4 O at 1.71 to 1.87 Å [MoO₄ tetrahedron, angles 106 to 116°]", "O1, O3 and O4": "1 Mo at 1.71 to 1.73 Å and 1 Li at 1.97 to 2.07 Å", "O2 and O6": "1 Mo at 1.80 to 1.81 Å, 1 In at 2.12 to 2.14 Å and 1 Li at 2.14 to 2.32 Å", "O5": "1 Mo at 1.87 Å and 2 In at 2.17 and 2.20 Å", "O7 and O8": "1 Mo at 1.77 Å and 1 In at 2.11 Å (Mo–O–In 148 to 169°)"}, "shortest_distances_of_other_pairs_Å": {"Li–In": 3.26, "In–In": 3.3, "Li–Mo": 3.34, "In–Mo": 3.61, "Mo–Mo": 3.99}, "lowest_mixture_of_other_formulas": [{"formula": "In2Mo3O12", "space_group": "P2_1/c", "share_of_atoms": 0.708, "formation_energy_eV_per_atom": -2.044, "structure_is_from": "the Materials Project"}, {"formula": "Li2MoO4", "space_group": "R-3", "share_of_atoms": 0.292, "formation_energy_eV_per_atom": -2.323, "structure_is_from": "the Materials Project"}], "energy_above_that_mixture_meV_per_atom": 6}, "measured": ["Measured at an unlisted temperature: a = 7.137 Å, b = 7.952 Å, c = 12.843 Å and β = 104.11° (Kristallografiya 25, 165, 1980; COD 1530947). The relaxed volume is 1.0% larger. In the measured cell, the relaxed fractional coordinates put every atom within 0.05 Å of its measured place.", "Measured on LiIn(MoO4)2 (phase not stated): density 4.21 g/cm³ (single crystal).", "Measured: volume 14.73 Å³/atom (diffraction)."], "notes_on_the_results": {"notes": ["Through its 5 O, Li shares an edge with 1 In, and corners with 5 Mo. Through its 6 O, In shares edges with 1 Li and 1 In, and corners with 6 Mo. Through its 4 O, Mo1 shares corners with 3 Li and 3 In. Through its 4 O, Mo2 shares corners with 2 Li and 3 In.", "The crystal lies 11 meV per atom above another structure of this formula, a measured one (COD 1525895) in space group C2/c. That structure has a formation energy of −2.130 eV per atom and 11.4 Å³ per atom, and is listed with 24 atoms in its primitive cell. On its own mesh of k-points, that structure's gap is 3.3 eV in r²SCAN.", "The relaxed crystal is itself among the listed phases, one from the Materials Project, and the Materials Project or the COD lists a sample in its space group.", "No moments survive from a start with parallel spins.", "The band gap is indirect, from a point near k = (0.5, 0.22, −0.17) to a point near k = (0.11, 0, 0.28). The least direct gap lies at a point near k = (0.11, 0, 0.28). Here k is in the reciprocal axes of the conventional cell."]}, "run_times": {"relaxation_and_ground_state": ["The learned potential PET-MAD, first guess at the structure, which DFT may not use (48 atoms): 22 s on 4 vCPUs (AMD EPYC).", "r²SCAN single point, 2 runs (48 atoms): 22 s (18 k-points, spin-polarised) and 46 s (75 k-points) on 16 vCPUs (Intel Xeon).", "r²SCAN relaxation (48 atoms, 18 k-points, 5 steps): 27 s on 16 vCPUs (Intel Xeon).", "r²SCAN single point with band energies, 2 runs (48 atoms, 18 k-points): 27 s (bands at 27 k-points) and 33 s (bands at 44 k-points) on 16 vCPUs (Intel Xeon).", "Together these used 43 vCPU-minutes."]}}